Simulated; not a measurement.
{"formula": "KNa2MnS4", "space_group": "I-42m", "property": "relaxed structure and formation energy", "method": {"name": "r²SCAN+rVV10", "program": "dft"}, "notes": ["A learned potential took the relaxation's first steps, and DFT finished it. No distortion of lower symmetry was looked for, except any that an order of spins or orbitals brings, so the crystal may be unstable against one.", "The hull is built from a list of measured and predicted phases of these elements, in the same method. Most of those were relaxed by a learned potential and then loosely by DFT, which in a few left the potential's cell as it was.", "In our tests the cohesive energies of 22 transition metals missed by 0.4 eV per atom on average, and a compound carries its elements' errors in proportion.", "Our list of phases has no other structure of this formula, so none was compared.", "Its gap is called direct or indirect in the zone of the magnetic cell, which is twice as large as the crystal's primitive cell and folds its bands.", "Without a U, the gap in r²SCAN+rVV10 of a compound with moments on an open d shell can be several times too narrow.", "r²SCAN+rVV10 can choose the wrong magnetic order, or give one to a crystal that really has none."], "structure": {"cell": {"a": 7.037, "c": 7.976}, "sites": [["K", "2a", 0, 0, 0], ["Na", "4d", 0, 0.5, 0.25], ["Mn", "2b", 0, 0, 0.5], ["S", "8i", 0.1759, 0.1759, 0.3527]], "relaxed_in": "r²SCAN+rVV10", "before_relaxation": {"source": "a calculated one from the Alexandria database", "space_group": "I-42m", "cell": {"a": 7.118, "c": 8.237}, "sites": [["K", "2a", 0, 0, 0], ["Na", "4d", 0, 0.5, 0.25], ["Mn", "2b", 0, 0, 0.5], ["S", "8i", 0.1741, 0.1741, 0.3552]]}}, "values": {"formation_energy_eV_per_atom": -0.993, "energy_above_hull_meV_per_atom": 127, "cohesive_energy_eV_per_atom": 3.36, "band_gap_eV": 1.18, "gap_is_direct": true, "least_direct_gap_eV": 1.18, "density_g_per_cm3": 2.26, "volume_Å3_per_atom": 24.68, "magnetic_order": "antiferromagnetic", "kind_of_order_is_decided_in_this_method": true, "net_moment_μB_per_formula_unit": 0.0, "dimensions_of_bonding": 3, "is_polar": false, "nearest_neighbours_Å": {"Mn–S": 2.11, "Na–S": 2.72, "K–S": 3.31}, "neighbours": {"K": "8 S (4 at 3.31 and 4 at 3.43 Å) [KS₈ triangular dodecahedron]", "Na": "4 S at 2.72 Å [NaS₄, with angles of 95 and 145°]", "Mn": "4 S at 2.11 Å [MnS₄ tetrahedron]", "S": "1 Mn at 2.11 Å, 2 Na at 2.72 Å and 2 K at 3.31 and 3.43 Å"}, "shortest_distances_of_other_pairs_Å": {"K–Mn": 3.99, "Na–Na": 3.99}, "lowest_mixture_of_other_formulas": [{"formula": "NaMnS2", "space_group": "Pmn2_1", "share_of_atoms": 0.5, "formation_energy_eV_per_atom": -1.155, "structure_is_by_analogy": true}, {"formula": "K2S3", "space_group": "Cmc2_1", "share_of_atoms": 0.312, "formation_energy_eV_per_atom": -0.972, "structure_is_from": "the Materials Project"}, {"formula": "Na2S", "space_group": "Fm-3m", "share_of_atoms": 0.188, "formation_energy_eV_per_atom": -1.271, "structure_is_from": "the Materials Project"}], "energy_above_that_mixture_meV_per_atom": 127}, "notes_on_the_results": {"notes": ["Through its 4 S, Na shares corners with 4 Na (Na–S–Na 132°) and 4 Mn. Through its 4 S, Mn shares corners with 8 Na. That count leaves out K.", "The formation energy is relative to bcc K, bcc Na, antiferromagnetic δ-Mn (lower in r²SCAN+rVV10 than its usual form) and orthorhombic S₈."], "on_the_method": {"known_error": "On compounds with a large volume per atom in our tests, it missed measured formation enthalpies by 0.06 eV per atom and volumes by 1.7% on average. Its competing phases and elements may have used any of our builds. Put on one zero, their energies agreed within 0.13 meV per atom in nine of ten, but about one magnetic run in fifty ended in another state."}}, "run_times": {"relaxation_and_ground_state": ["The learned potential PET-OMat, first guess at the structure, which DFT may not use (8 atoms): 6 s on 4 vCPUs (AMD EPYC).", "r²SCAN+rVV10 single point, 7 runs: from 5 s (8 atoms, 75 k-points, light settings) to 20 s (8 atoms, 192 k-points, spin-polarised) on 4 vCPUs (Intel Xeon), summing to 96 s.", "r²SCAN+rVV10 single point, 2 runs (16 atoms, spin-polarised): 10 s (32 k-points, light settings) and 19 s (96 k-points) on 16 vCPUs (Intel Xeon).", "r²SCAN+rVV10 relaxation (8 atoms, 75 k-points, spin-polarised, 6 steps): 10 s on 16 vCPUs (Intel Xeon).", "r²SCAN+rVV10 single point with band energies, 3 runs (16 atoms, 96 k-points, spin-polarised): from 11 s (bands at 14 k-points) to 29 s (bands at 22 k-points) on 16 vCPUs (Intel Xeon), summing to 66 s.", "Together these used 35 vCPU-minutes."]}}